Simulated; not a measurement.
{"formula": "Ag2GeF8", "space_group": "C2/m", "property": "magnetic ordering temperature, exchange couplings and magnons", "method": {"name": "r²SCAN+rVV10 fit to collinear orders' energies, with a classical Monte Carlo", "program": "The DFT code and UppASD 6.0.2", "known_error": "Our tests had too few crystals with such spins to give its error."}, "notes": ["These values belong to the calculated collinear order, which may well not be the real one, and another order would have others.", "The couplings are from the energies of collinear orders, with the relaxed crystal held. 19 runs were made, in cells of up to 22 atoms. The k-meshes have 72 to 147 points.", "The Curie–Weiss temperature is much rougher than an ordering temperature, and can have the wrong sign where couplings compete.", "A coupling's neighbours are the number of such pairs that an atom of its first site has, on average.", "With the same couplings, quantum spins S would have mean-field and Curie–Weiss temperatures (S + 1)/S times as large as these classical ones.", "The remaining notes are on the crystal's structure and ground state.", "Without a U, the gap in r²SCAN+rVV10 of a compound with moments on an open d shell can be several times too narrow.", "r²SCAN+rVV10 can choose the wrong magnetic order, or give one to a crystal that really has none."], "caution": "Some of these results are doubtful; see the notes after them.", "values": {"neel_temperature_K": null, "mean_field_temperature_K": null, "curie_weiss_temperature_K": -40, "model_keeps_the_order": null, "magnon_bandwidth_meV": null, "mean_spins_with_what_they_induce_μB": {"Ag": 1.0}, "chief_couplings": [{"pair": "Ag–Ag", "distance_Å": 3.3, "neighbours": 1, "spins": "parallel", "J_meV": 3.5}, {"pair": "Ag–Ag", "distance_Å": 3.49, "neighbours": 1, "spins": "opposed", "J_meV": -10.7}, {"pair": "Ag–Ag", "distance_Å": 4.59, "neighbours": 2, "spins": "opposed", "J_meV": -0.32}, {"pair": "Ag–Ag", "distance_Å": 5.64, "neighbours": 4, "spins": "opposed", "J_meV": -0.42}, {"pair": "Ag–Ag", "distance_Å": 7.05, "neighbours": 2, "spins": "parallel", "J_meV": -0.45}]}, "structure": {"cell": {"a": 8.814, "b": 7.048, "c": 4.594, "beta": 98.37}, "sites": [["Ag", "4i", 0.3567, 0, 0.7258], ["Ge", "2a", 0, 0, 0], ["F", "4i", 0.1196, 0, 0.708], ["F", "4i", 0.4113, 0, 0.2449], ["F", "8j", 0.1223, 0.1776, 0.1894]], "relaxed_in": "r²SCAN+rVV10", "starting_structure": "a calculated one from the Alexandria database"}, "ground_state": {"method": "r²SCAN+rVV10", "program": "dft", "energy_above_hull_meV_per_atom": 39, "magnetic_order": "antiferromagnetic"}, "notes_on_the_results": {"notes": ["They are fitted to E = −Σ J e·e over pairs of unit vectors, so a positive J favours parallel spins. There are 10 couplings, out to 7.1 Å, which take in those of longer bonds. Of the couplings, 5 are too small to tell from none, and taken as none. The fit misses the energies by 0.29 meV per spin, where those energies span 16 meV per spin. With only 7 of the couplings it misses by 0.41, so the others may be standing in for something else, and the results are rough. Divalent silver is like divalent copper, for which KCuF₃ came out over four times too warm, and it has hardly been tested here.", "All of one atom's couplings add up to: Ag +15.6 meV. In such a sum each counts as positive where it favours this order. In the model, parallel spins lie 13 meV per spin above this order, with the structure held.", "Cooled in UppASD, the model ends in a spiral or canted state, 0.25 meV per spin below this order. That gain is 3.1% of the cooled state's energy. In that state the Ag–Ag pairs at 5.64 Å that are opposed in this order have a mean cosine of −0.50, and the Ag–Ag pairs at 7.05 Å that are parallel in this order have a mean cosine of −0.50. The gain is under twice what the fit misses its own energies by, so it doesn't show which state is really lower.", "In a classical Monte Carlo (UppASD) the cooled state orders at 18 K, against 62 K in mean field. Since that state isn't the collinear order that was calculated, neither of its temperatures is given as a value.", "The remaining notes are on the crystal's structure and ground state.", "The crystal's relaxation moved far from the starting structure.", "The crystal's strongest bonds, judged by their lengths, formed layers before its relaxation, and now form a three-dimensional network."]}, "run_times": {"this_property": ["r²SCAN+rVV10 single point, 19 runs (spin-polarised): from 7 s to 19 s (both of those: 22 atoms, 75 k-points) on 16 vCPUs (AMD EPYC), summing to 3.9 min.", "UppASD, classical Heisenberg Monte Carlo temperature scan with the model's ground state (4 spins and 20 couplings per cell, supercells of some thousands of spins): 39 s on 16 vCPUs (AMD EPYC).", "Together these used 73 vCPU-minutes."]}}